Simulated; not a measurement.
{"formula": "Pb6B10O21", "space_group": "P-1", "property": "point defect", "of": {"defect": "Cl on O's site", "site": ["O", "2i", 0.4475, 0.7778, 0.471]}, "method": {"name": "HSE06 supercell at one k-point, with the atoms held where r²SCAN left them after a search in PBEsol, and corrected for its size", "program": "VASP 6.6.1, with our DFT code for the band gap and the permittivities, and pydefect 0.10.1 for the correction"}, "notes": ["Only the nearest neighbours are listed, so longer bonds may be left out.", "The remaining notes are on the crystal's structure and ground state.", "The gap in r²SCAN is typically 20 to 30% too narrow, by our tests.", "With spin–orbit coupling a gap in r²SCAN is usually too narrow, so it needn't be nearer the real one than the gap without."], "caution": "Some of these results are doubtful; see the notes after them.", "values": {"host_band_gap_eV": 4.36, "stable_charges": [1, 0, -1], "further_charges_may_be_stable": true, "transition_levels": [{"charges": "+1/0", "above_valence_band_eV": 3.54, "below_conduction_band_eV": 0.82}, {"charges": "0/-1", "above_valence_band_eV": 3.7, "below_conduction_band_eV": 0.66}]}, "structure": {"cell": {"a": 6.848, "b": 7.007, "c": 11.185, "alpha": 82.92, "beta": 78.3, "gamma": 61.16}, "sites": [["Pb", "2i", 0.0344, 0.7608, 0.5898], ["Pb", "2i", 0.241, 0.2638, 0.064], ["Pb", "2i", 0.3438, 0.1433, 0.6986], ["B", "2i", 0.1674, 0.5344, 0.2979], ["B", "2i", 0.2179, 0.869, 0.9451], ["B", "2i", 0.2768, 0.8255, 0.2415], ["B", "2i", 0.4444, 0.5672, 0.796], ["B", "2i", 0.4727, 0.3291, 0.4272], ["O", "1a", 0, 0, 0], ["O", "2i", 0.0312, 0.4816, 0.7112], ["O", "2i", 0.1135, 0.7674, 0.2938], ["O", "2i", 0.2328, 0.0375, 0.2379], ["O", "2i", 0.2455, 0.4286, 0.4179], ["O", "2i", 0.2604, 0.6828, 0.8919], ["O", "2i", 0.3519, 0.4227, 0.2002], ["O", "2i", 0.3717, 0.6641, 0.6739], ["O", "2i", 0.3737, 0.9359, 0.9455], ["O", "2i", 0.4475, 0.7778, 0.471], ["O", "2i", 0.4989, 0.6697, 0.2001]], "relaxed_in": "r²SCAN", "starting_structure": "a measured one from the Crystallography Open Database"}, "ground_state": {"method": "r²SCAN", "program": "our DFT code", "energy_above_hull_meV_per_atom": 1, "magnetic_order": "none"}, "notes_on_the_results": {"notes": ["Charges from +1 to −3 were calculated, in a supercell of 111 atoms whose images lie 11.9 Å apart. There, at one mean-value k-point, away from Γ, VASP relaxed 21 defect structures with PBEsol, and then, with r²SCAN, the best at each charge that the defect held. A relaxation stops, often at its first step in the second functional, once it is predicted to gain under 4 meV more in the first or 8 meV in the second, and that gain is counted. One that runs out of steps may have up to 50 meV left. The size correction (after Kumagai and Oba) uses a static permittivity taken as 10.6 to 19.3 by axis. In our DFT code's perturbation theory with r²SCAN a polar vibration is too near zero in frequency to fix the permittivity, and that vibration is taken as real and very soft. Of three sites it is on the one that is lowest at a charge of +1, by 0.79 and 1.15 eV in PBEsol. Its other charges were started only there, and on another site its levels may differ. Of the eleven sites that O has, only three were calculated.", "VASP then ran HSE06 on six of the defect's structures and on the perfect cell, with the atoms held. Those are the states that were stable in r²SCAN or might become so, and the hybrid hasn't tested any other charge. The valence-band top is the perfect cell's highest level, moved by r²SCAN's step from its k-point to the true top, and the gap of 4.4 eV is HSE06's by our DFT code. These values leave out spin–orbit coupling, which narrows the ground state's gap by 0.22 eV.", "The study in r²SCAN has these doubts. A charge more negative than −1 would be unusual for this defect, and isn't counted. Its last electrons may be trapped on the host's atoms beside it. By this method an electron also traps itself in the perfect crystal, by 0.71 eV, so no more than the rest of its depth binds it to the defect. Whether a charge more negative than −1 is stable isn't known, since that turns on an energy that this method can't give. The hybrid ran only on its structures, so a level beside a charge of −2 isn't settled here either.", "As the Fermi level rises through the gap, the defect's charge seems to go from +1 to 0, then −1, then −2, then −3. (+1/0) lies 3.54 eV above the valence-band top and 0.82 eV below the conduction-band bottom. (0/−1) lies 3.70 eV above the valence-band top and 0.66 eV below the conduction-band bottom. (−1/−2) isn't settled, and came out 4.06 eV above the valence-band top and 0.30 eV below the conduction-band bottom. (−2/−3) isn't settled, and came out 4.23 eV above the valence-band top and 0.13 eV below the conduction-band bottom.", "Counting from the valence-band top, the study from r²SCAN's energies, in the same gap, has (+1/0) at 3.16 eV; (0/−1) unsettled at 3.97 eV; (−1/−2) at 4.06 eV; (−2/−3) at 4.11 eV. That study's energy at a charge of 0 isn't plain r²SCAN's, whose self-interaction tends to spread a carrier. The trapped electron's energy is taken from its orbital, as calculated in the same structure without that carrier. Not all of that study's levels are settled.", "At a charge of +1, it has 3 B at 2.38 to 3.14 Å, 4 Pb at 2.70 to 3.30 Å and 1 O at 2.82 Å, where O had 3 B at 1.34 to 3.16 Å, 2 Pb at 2.31 to 2.92 Å and 1 O at 2.35 Å, and lies 0.5 Å off the site, and one O atom has moved 1.2 Å towards the defect's site. At a charge of 0, with one unpaired electron and 50% of the atoms' spin on one Pb, it has 3 B at 2.41 to 3.17 Å, 4 Pb at 2.67 to 3.34 Å and 1 O at 2.85 Å, where O had 3 B at 1.34 to 3.16 Å, 2 Pb at 2.31 to 2.92 Å and 1 O at 2.35 Å, and lies 0.6 Å off the site, and one O atom has moved 1.2 Å towards the defect's site. At a charge of −1, it has 4 B at 2.42 to 3.36 Å, 4 Pb at 2.67 to 3.39 Å and 2 O at 2.87 to 2.95 Å, where O had 3 B at 1.34 to 3.16 Å, 2 Pb at 2.31 to 2.92 Å and 2 O at 2.35 to 2.40 Å, and lies 0.7 Å off the site, and one O atom has moved 1.3 Å towards the defect's site. At a charge of −2, with one unpaired electron and 56% of the atoms' spin on one Pb, it has 1 B at 2.06 Å, where O had 1 B at 1.34 Å, and lies 0.5 Å off the site, and one O atom has moved 1.3 Å towards the defect's site. At a charge of −3, it has 4 B at 2.44 to 3.33 Å, 4 Pb at 2.65 to 3.42 Å and 1 O at 2.91 Å, where O had 3 B at 1.34 to 3.16 Å, 3 Pb at 2.31 to 3.45 Å and 1 O at 2.35 Å, and lies 0.6 Å off the site, and one O atom has moved 1.3 Å towards the defect's site.", "With self-interaction taken out, the study in r²SCAN traps an electron 1.20 eV from the conduction-band bottom, at a charge of 0. Methods can differ by half an eV or more on such a carrier, even on one structure.", "That near the conduction-band bottom, and at so high a charge, (−2/−3) may not lie in the gap at all, given the error of the correction for the cell's size.", "The charge 0 is stable by only 0.08 eV, which is within this method's error, so it may not be stable at all. In the study in r²SCAN, the last electron at a charge of −1 is bound hardly more deeply, if at all, than one that traps itself in the perfect crystal, which gains 0.71 eV with its self-interaction avoided. So it may belong or pass to the host, and that charge may not be stable. In such a compound of Pb, HSE06's gap may be too wide as well as too narrow, and the levels' depths err with it."], "on_the_method": {"known_error": "Twenty donors' levels were 0.13 eV from measured ones on average, but the eight deeper than 0.1 eV were 0.3 off and the worst 1.2."}}, "run_times": {"this_property": ["Our DFT code, r²SCAN single point (37 atoms, 24 k-points): 6 s on 16 vCPUs (AMD EPYC).", "Our DFT code, HSE06 single point with band energies (37 atoms, 18 k-points, bands at 3 k-points): 3.5 min on 16 vCPUs (AMD EPYC).", "Our DFT code, r²SCAN single point with band energies (37 atoms, 48 k-points, bands at 4 k-points): 16 s on 16 vCPUs (AMD EPYC).", "Our DFT code, r²SCAN DFPT Γ-point phonons, permittivity and Born charges with their ground state (37 atoms, 24 k-points, further k-points of its own for the field's response): 2.1 min on 16 vCPUs (Intel Xeon).", "pydefect, finite-size charge corrections, 36 runs: 2 to 6 s each on 4 vCPUs (AMD EPYC), summing to 1.7 min.", "Its runs, timed or not, include those on the perfect crystal, and the semilocal search for the defect's structures."]}}